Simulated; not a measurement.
{"material": "Cr₃Ge on Cd₂SeTe(001)", "family": "metallic compounds on III–V and II–VI semiconductors", "design": {"semiconductor": "Cd2SeTe", "face": "(001)", "contact": "Cr3Ge"}, "name": "Cr₃Ge on Cd₂SeTe(001)", "semiconductor": "Cd2SeTe", "semiconductor_face": "(001)", "contact": "Cr3Ge", "contact_structure": "A15", "contact_space_group": "Pm-3n", "spin": "none, so any magnetic order is left out", "terminating_element": null, "segregated_element": null, "method": "Periodic cells of alternating semiconductor and contact, each with two interfaces and its own orientation of the contact, which takes the strain. The learned potential PET-MAD chose each cell's endings and arrangement. Our DFT code then relaxed all but the semiconductor's middle in r²SCAN (PAW, 480 eV). A barrier joins r²SCAN's Fermi level to the bulk's HSE06 band edges through the electrostatic potential in that middle, with spin–orbit coupling in the valence edge. It and the interface energy are means of the cell's two interfaces. The interface energy is against the bulk semiconductor and the strained contact, whose strain energy is the learned potential's, at the chemical potentials given, which are in the middle of any range that is left free, and against the pure element for any added atoms. That with no reservoir has each cell at the potentials that favour it least, of those that the two crystals allow with the difference between the two mixed elements held as given. A relaxation has settled once its forces are under 0.12 eV/Å and the next step promises under 0.03 eV, or once they are under 0.35 eV/Å and two steps have gained under 0.03 eV.", "check_against_measurements": {"summary": "This method failed its comparison with measurements on such contacts. Against 47 published barriers of cleanly laid contacts on III–V crystals, nearly all pure metals and two on an antimony-covered face, it was 0.30 eV off (root mean square), and 0.19 eV too low on average. The difference between two contacts on one crystal was 0.22 eV off, which is worse than the 0.17 eV of predicting none, though the difference between two semiconductors under one metal did beat that. These compounds, the ordered alloys and interface energies are unchecked. So these values are this method's, and aren't known to be a real contact's.", "properties": {}}, "notes": ["with one cell, the barrier is that of the arrangement found, and another search could give a different one", "every interface is clean and at 0 K; the search lets the outer 3 to 4 Å of each crystal mix, which for a reactive metal can take up most or all of the contact, as that may be only 11 Å thick", "the search is short and can miss the lowest arrangement, and the barriers have no image lowering or band bending", "the k-mesh is shifted to leave out the zone's centre, so states at a band's very edge aren't sampled; a negative barrier means that the Fermi level lies in the band, and its size is rough", "VASP supplied the band edges' small steps from the k-mesh to the true extrema, and the spin–orbit shift", "the two mixed elements' chemical potentials differ as the energies of formation of CdSe and CdTe do, or as nearly as the contact allows", "Cd₂SeTe is an ordered crystal, which stands for the alloy with equal parts", "a parent compound's calculated gap is 0.2 to 0.4 eV too narrow, so this crystal's is probably narrower than the real alloy's", "the comparison with measurements above has no II–VI crystal; in a separate one, electron barriers on ZnS, ZnTe and CdTe were nearly 0.4 eV too low"], "caution": "Some of these results are doubtful; see the notes after them.", "electron_barrier_eV": 0.19, "hole_barrier_eV": 0.9, "hse06_band_gap_eV": 1.1, "interface_energy_J_per_m2": 1.21, "interface_energy_with_no_reservoir_J_per_m2": 1.46, "values_are": "means over the cells", "cells_without_a_result": 0, "barrier_standard_error_eV": 0.14, "barrier_standard_error_is": "from the 0.14 eV by which such a contact's cells usually scatter", "chemical_potentials_against_the_elements_eV": {"Cd": -0.55, "Se": -0.95, "Te": -0.55, "Cr": -0.07, "Ge": -0.22}, "cells": [{"contact_face": "(100)", "contact_strains_percent": [-1.0, -1.0], "area_angstrom2": 40.5, "formula": "Cd16Cr34Ge12Se10Te8", "electron_barrier_eV": 0.19, "hole_barrier_eV": 0.9, "interface_energy_J_per_m2": 1.21, "k_mesh": [4, 4, 1], "largest_force_eV_per_angstrom": 0.098, "relaxation_settled": true, "thickest_mixed_layer_angstrom": 0.0, "contact_atoms": 46, "contact_atoms_over_3.6_angstrom_from_the_semiconductors": 38, "structure_from_the_learned_potential": {"lattice_angstrom": [[4.5, 4.501, 0.0], [-4.5, 4.501, 0.0], [-2.232, -2.269, 40.649]], "species": ["Ge", "Ge", "Cr", "Cr", "Cr", "Cr", "Cr", "Cr", "Cr", "Cr", "Cr", "Cr", "Ge", "Ge", "Se", "Se", "Cd", "Cd", "Te", "Te", "Cd", "Cd", "Se", "Se", "Cd", "Cd", "Te", "Te", "Cd", "Cd", "Se", "Se", "Cd", "Cd", "Te", "Te", "Cd", "Cd", "Se", "Se", "Cd", "Cd", "Te", "Te", "Cd", "Cd", "Se", "Se", "Ge", "Ge", "Cr", "Cr", "Cr", "Cr", "Cr", "Cr", "Cr", "Cr", "Cr", "Cr", "Ge", "Ge", "Cr", "Cr", "Cr", "Cr", "Ge", "Ge", "Cr", "Cr", "Cr", "Cr", "Ge", "Ge", "Cr", "Cr", "Cr", "Cr", "Cr", "Cr"], "cartesian_positions_angstrom": [[-2.263, 4.511, -18.419], [2.237, 4.511, -18.419], [-0.013, 5.66, -18.37], [-0.013, 1.159, -18.37], [-0.014, 3.361, -18.37], [-0.014, 7.862, -18.37], [2.239, 2.259, -17.175], [2.239, 6.76, -17.175], [-3.45, 4.51, -16.259], [3.425, 4.512, -16.261], [-1.075, 4.512, -16.261], [1.05, 4.51, -16.26], [-0.012, 6.759, -16.018], [-0.012, 2.258, -16.018], [-2.262, 4.507, -14.122], [2.238, 4.506, -14.123], [2.246, 6.758, -12.662], [2.246, 2.258, -12.662], [-0.005, 2.251, -10.973], [-0.005, 6.752, -10.973], [-4.505, 4.501, -9.275], [-0.005, 4.501, -9.275], [2.245, 4.501, -7.804], [-2.255, 4.501, -7.804], [-2.25, 6.751, -6.324], [2.25, 6.751, -6.324], [0.0, 6.751, -4.631], [0.0, 2.25, -4.631], [0.0, 0.0, -2.94], [0.0, 4.501, -2.94], [2.25, 4.501, -1.47], [-2.25, 4.501, -1.47], [-2.25, 6.751, 0.0], [2.25, 6.751, 0.0], [0.0, 6.751, 1.693], [0.0, 2.25, 1.693], [0.0, 0.0, 3.384], [0.0, 4.501, 3.384], [2.25, 4.501, 4.854], [-2.25, 4.501, 4.854], [-2.25, 6.751, 6.324], [2.25, 6.751, 6.324], [-0.001, 6.748, 8.022], [-0.001, 2.248, 8.022], [0.0, 4.498, 9.708], [-4.5, 4.498, 9.708], [2.249, 4.483, 11.164], [-2.251, 4.483, 11.164], [0.002, 6.742, 13.066], [0.002, 2.241, 13.066], [2.251, 5.673, 13.308], [-2.25, 5.673, 13.308], [-2.247, 3.305, 13.31], [2.253, 3.305, 13.31], [0.006, 4.494, 14.223], [-4.494, 4.493, 14.223], [-1.1, 2.24, 15.416], [-1.1, 6.741, 15.416], [1.104, 6.74, 15.417], [1.104, 2.24, 15.417], [2.254, 4.491, 15.469], [-2.246, 4.491, 15.469], [0.004, 8.992, 16.521], [0.004, 4.491, 16.521], [-2.248, 5.618, 17.717], [2.253, 5.618, 17.717], [0.003, 6.743, 17.706], [0.003, 2.242, 17.706], [-2.247, 3.366, 17.718], [2.253, 3.366, 17.718], [0.005, 8.991, 18.847], [0.005, 4.49, 18.847], [-2.246, 4.492, 19.989], [2.254, 4.492, 19.989], [1.128, 6.741, 19.98], [1.128, 2.24, 19.98], [-1.122, 2.24, 19.981], [-1.122, 6.741, 19.981], [0.004, 8.992, 21.178], [0.004, 4.492, 21.178]]}, "structure_relaxed_in_r2scan": {"lattice_angstrom": [[4.5, 4.501, 0.0], [-4.5, 4.501, 0.0], [-2.23, -2.259, 40.698]], "species": ["Ge", "Ge", "Cr", "Cr", "Cr", "Cr", "Cr", "Cr", "Cr", "Cr", "Cr", "Cr", "Ge", "Ge", "Se", "Se", "Cd", "Cd", "Te", "Te", "Cd", "Cd", "Se", "Se", "Cd", "Cd", "Te", "Te", "Cd", "Cd", "Se", "Se", "Cd", "Cd", "Te", "Te", "Cd", "Cd", "Se", "Se", "Cd", "Cd", "Te", "Te", "Cd", "Cd", "Se", "Se", "Ge", "Ge", "Cr", "Cr", "Cr", "Cr", "Cr", "Cr", "Cr", "Cr", "Cr", "Cr", "Ge", "Ge", "Cr", "Cr", "Cr", "Cr", "Ge", "Ge", "Cr", "Cr", "Cr", "Cr", "Ge", "Ge", "Cr", "Cr", "Cr", "Cr", "Cr", "Cr"], "cartesian_positions_angstrom": [[-2.266, 4.502, -18.376], [2.234, 4.502, -18.376], [-0.016, 5.639, -18.436], [-0.016, 1.139, -18.436], [-0.016, 3.364, -18.436], [-0.016, 7.865, -18.436], [2.234, 2.252, -17.179], [2.234, 6.752, -17.179], [-3.543, 4.502, -16.2], [3.512, 4.502, -16.199], [-0.989, 4.502, -16.199], [0.957, 4.502, -16.2], [-0.016, 6.753, -16.081], [-0.016, 2.252, -16.081], [-2.265, 4.502, -14.072], [2.235, 4.502, -14.072], [2.244, 6.753, -12.645], [2.244, 2.252, -12.645], [-0.007, 2.25, -10.951], [-0.007, 6.751, -10.951], [-4.504, 4.5, -9.256], [-0.004, 4.5, -9.256], [2.247, 4.501, -7.791], [-2.254, 4.501, -7.791], [-2.25, 6.751, -6.324], [2.25, 6.751, -6.324], [0.0, 6.751, -4.631], [0.0, 2.25, -4.631], [0.0, 0.0, -2.94], [0.0, 4.501, -2.94], [2.25, 4.501, -1.47], [-2.25, 4.501, -1.47], [-2.25, 6.751, 0.0], [2.25, 6.751, 0.0], [0.0, 6.751, 1.693], [0.0, 2.25, 1.693], [0.0, 0.0, 3.384], [0.0, 4.501, 3.384], [2.25, 4.501, 4.854], [-2.25, 4.501, 4.854], [-2.25, 6.751, 6.324], [2.25, 6.751, 6.324], [0.0, 6.749, 8.009], [0.0, 2.248, 8.009], [0.004, 4.499, 9.696], [-4.496, 4.499, 9.696], [2.254, 4.496, 11.118], [-2.246, 4.496, 11.118], [0.003, 6.744, 13.127], [0.003, 2.243, 13.127], [2.253, 5.774, 13.245], [-2.247, 5.774, 13.245], [-2.247, 3.216, 13.246], [2.253, 3.216, 13.246], [0.004, 4.493, 14.226], [-4.496, 4.493, 14.226], [-1.107, 2.244, 15.483], [-1.107, 6.744, 15.483], [1.115, 6.744, 15.483], [1.115, 2.243, 15.483], [2.254, 4.494, 15.424], [-2.246, 4.494, 15.424], [0.004, 8.995, 16.529], [0.004, 4.494, 16.529], [-2.246, 5.6, 17.728], [2.254, 5.6, 17.728], [0.004, 6.744, 17.737], [0.004, 2.243, 17.737], [-2.246, 3.386, 17.728], [2.254, 3.386, 17.728], [0.004, 8.994, 18.872], [0.004, 4.494, 18.872], [-2.246, 4.494, 20.008], [2.254, 4.494, 20.008], [1.11, 6.744, 20.017], [1.11, 2.243, 20.017], [-1.102, 2.243, 20.017], [-1.102, 6.744, 20.017], [0.004, 8.994, 21.216], [0.004, 4.493, 21.216]]}}], "notes_on_the_results": {"notes": ["in cell 1 the two interfaces together are rich in the semiconductor's anions, as the search could choose among a face's endings and add atoms; a real contact with fewer to draw on could have another barrier", "the search could add or remove atoms at the chemical potentials given, as if from a reservoir, and the interface energy includes what that gained; had the two crystals been their only source, with pure elements left over or the alloy's proportions shifted, the same cells would give 1.46 J/m², or less if those elements reacted in turn", "along (001) this ordered alloy is a stack of pure planes, and the search tried only three of each face's four endings, so which parent compound's layer meets the contact, and a surplus of up to a plane, may come from that limit or from only a slight preference"]}, "run_times": ["structure search with the learned potential PET-MAD (80 atoms): 658 s on 16 vCPUs (AMD EPYC).", "r²SCAN relaxation in our DFT code (80 atoms): 79 s on 16 vCPUs (Intel Xeon).", "r²SCAN single point in our DFT code (80 atoms): 290 s on 16 vCPUs (Intel Xeon)."]}